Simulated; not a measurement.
{"formula": "VSnSb", "space_group": "Fddd", "property": "plasma frequency and Fermi velocity", "method": {"name": "r²SCAN", "program": "The DFT code and BoltzTraP2 26.3.1", "known_error": "In our tests on 28 metals, its plasma frequencies missed the measured ones by 13% in the median and were mostly too high, most of all in the magnets Fe and FeSn, at 1.7 and 2.6 times the measured."}, "notes": ["BoltzTraP2 interpolated the bands from 1024 irreducible k-points. The sums over the Fermi surface are at 300 K, without spin–orbit coupling. The plasma frequency is Drude's, unscreened. All electrons are taken to have one mean free path λ, which isn't calculated. Correlations that make electrons heavier are left out.", "These are the figures of the magnetic order that is given, and can change much with that order.", "The remaining notes are on the crystal's structure and ground state.", "r²SCAN puts grey tin, the reference for Sn, about 0.1 eV per atom too far below white tin, the metal (against the real difference in Mehl et al., arXiv:2010.07168). So a metal's formation energy can be about 0.1 eV too high for each Sn atom, as our fit to measured intermetallics also finds, with a wide scatter. That changes its energy above the hull only where elemental Sn is a competing phase."], "caution": "The crystal's structure or ground state is in some doubt; see the notes after the results.", "structure": {"origin_choice": 2, "cell": {"a": 5.58, "b": 9.558, "c": 18.32}, "sites": [["V", "16g", 0.125, 0.125, 0.2517], ["Sn", "16g", 0.125, 0.125, 0.5452], ["Sb", "16f", 0.125, 0.289, 0.125]], "relaxed_in": "r²SCAN", "starting_structure": "a calculated one from the Open Quantum Materials Database"}, "values": {"plasma_frequency_eV": 1.9, "rms_fermi_velocity_1e5_m_per_s": 2.56, "resistivity_times_mean_free_path_1e-16_ohm_m2": 38.1, "lowest_plasma_frequency_eV": 1.39, "highest_plasma_frequency_eV": 2.17, "resistivity_times_mean_free_path_along_best_axis_1e-16_ohm_m2": 31.7, "resistivity_times_mean_free_path_along_worst_axis_1e-16_ohm_m2": 57.8}, "ground_state": {"method": "r²SCAN", "program": "dft", "energy_above_hull_meV_per_atom": 138, "magnetic_order": "antiferromagnetic"}, "notes_on_the_results": {"notes": ["The plasma frequency is 2.17 eV along b, 2.04 along a and 1.39 along c, with a root mean square of 1.90. On their own k-mesh, these sums have 0.43 states per eV and atom at the Fermi level.", "The resistivity times λ is 31.7 × 10⁻¹⁶ Ω m² along b, 33.4 along a and 57.8 along c, with a harmonic mean of 38.1.", "The remaining notes are on the crystal's structure and ground state.", "Another structure of this formula, one from OQMD in space group Fddd too but with its atoms arranged differently, lies 47 meV per atom below the crystal.", "Only some starts reach its moments, and DFT often gives such a metal moments that the real one lacks, so this one's may not be real."]}, "run_times": {"this_property": ["r²SCAN single point with band energies, 8 runs (12 atoms, 384 k-points, spin-polarised): from 57 s (bands at 152 k-points) to 4.2 min (bands at 320 k-points) on 16 vCPUs (Intel Xeon), summing to 18 min.", "BoltzTraP2, band interpolation and Boltzmann transport, 4 runs (12 atoms, 14 bands): from 3 s (66 irreducible k-points) to 10 s (1,024 irreducible k-points) on 4 vCPUs (AMD EPYC), summing to 22 s.", "Together these used 4.9 vCPU-hours."]}}